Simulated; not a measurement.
{"formula": "Mg2SnGeN4", "space_group": "Pmn2_1", "property": "point defect", "of": {"defect": "Mg vacancy"}, "method": {"name": "r²SCAN supercell at one k-point, searched from several starting structures in PBEsol, corrected for its size, and set against HSE06's band edges", "program": "VASP 6.6.1, with our DFT code for the band edges and the permittivity, and pydefect 0.10.1 for the correction", "known_error": "This sort of defect wasn't checked systematically, but donors' levels deeper than 0.1 eV were 0.4 eV from measured ones on average, and anion vacancies' 0.6 eV, and localised holes were up to 0.8 eV too deep; formation energies were 0.5 eV off for Schottky and Frenkel pairs, nearly all in halides, and a like calculation of neutral oxygen vacancies was 0.8 eV off."}, "notes": ["Charges from +4 to −2 were calculated, in a supercell of 64 atoms whose images lie 10.3 Å apart. There, at one mean-value k-point, away from Γ, VASP relaxed 49 defect structures with PBEsol, and then, with r²SCAN, the best at each charge that the defect held. A relaxation stops, often at its first step in the second functional, once it is predicted to gain under 4 meV more in the first or 8 meV in the second, and that gain is counted. One that runs out of steps may have up to 50 meV left. The size correction (after Kumagai and Oba) uses a static permittivity of 7.9 to 9.9 by axis.", "The remaining notes are on the crystal's structure and ground state.", "The gap in r²SCAN is typically 20 to 30% too narrow, by our tests."], "caution": "Some of these results are doubtful; see the notes after them.", "structure": {"cell": {"a": 6.532, "b": 5.856, "c": 5.329}, "sites": [["Mg", "4b", 0.249, 0.1658, 0], ["Sn", "2a", 0, 0.3462, 0.4962], ["Ge", "2a", 0, 0.6665, 0.9935], ["N", "2a", 0, 0.364, 0.1066], ["N", "2a", 0, 0.6693, 0.6445], ["N", "4b", 0.2337, 0.824, 0.1063]], "relaxed_in": "r²SCAN", "starting_structure": "a calculated one from the Alexandria database"}, "values": {"host_band_gap_eV": 2.73, "stable_charges": null, "transition_levels": [{"charges": "+4/+3", "above_valence_band_eV": 0.14, "below_conduction_band_eV": 2.59}, {"charges": "+3/+2", "above_valence_band_eV": 0.41, "below_conduction_band_eV": 2.32}, {"charges": "+2/-1", "above_valence_band_eV": null, "below_conduction_band_eV": null}, {"charges": "-1/-2", "above_valence_band_eV": 1.94, "below_conduction_band_eV": 0.79, "kind": "hole localised at the defect"}], "formation_energy_with_fermi_level_at_valence_band_top_eV": {"+4": 3.66, "+3": 3.8, "+2": 4.2, "+1": 5.32, "-1": 7.01, "-2": 8.96}, "formation_energy_with_fermi_level_in_mid_gap_eV": 5.65, "growth_for_these_energies": {"chemical_potentials_from_elements_at_0_K_eV": {"Mg": -1.3}, "in_equilibrium_with": ["the phases into which the crystal would decompose, in its place", "elemental Sn", "solid MgSnN₂ from the Materials Project", "solid Mg₃N₂ from the Materials Project"]}, "unpaired_electrons": {"+4": 0, "+3": 1, "+2": 0, "-1": 1, "-2": 0}, "capture_of_a_carrier": {"charge_before": 2, "captures": "electron", "zero_phonon_line_eV": 1.62, "relaxation_energy_eV": 0.39, "mean_phonon_energy_meV": null, "huang_rhys_factor": null, "classical_barrier_to_nonradiative_capture_eV": null, "emission_peak_if_radiative_eV": 1.23, "emission_width_at_300_K_eV": 0.43}}, "ground_state": {"method": "r²SCAN", "program": "our DFT code", "energy_above_hull_meV_per_atom": 19, "magnetic_order": "none"}, "notes_on_the_results": {"notes": ["Aligned by the mean electrostatic potential, HSE06's valence-band top lies 0.59 eV below r²SCAN's, and its conduction-band bottom 0.17 eV above r²SCAN's, whose gap is 1.97 eV with the supercell's settings. These values leave out spin–orbit coupling, which hardly changes the ground state's gap. Unless it is said below, a deep level stays put while those edges move, so its depth changes by that edge's shift.", "The charges' crossing (+2/−2) lies 1.19 eV above the valence-band top. At the level (−1/−2) the hole is localised on a single N (one with 1 Ge, 1 Mg and 1 Sn neighbours). Its energy is taken from the orbital that it empties, in the distorted cell with that orbital filled, since r²SCAN would spread it out, and moves with the valence-band top from r²SCAN to HSE06.", "At a charge of −2, its 4 nearest N (at first 2.05 to 2.10 Å away) move about 0.15 Å outwards. At a charge of +2, one N atom nearby moves 2.3 Å, into the empty site, and then has 2 N at 1.38 Å. At a charge of +3, with one unpaired electron and 48% of the atoms' spin on one N, one N atom nearby moves 2.7 Å, into the empty site, and then has 3 N at 1.44 Å. At a charge of +4, one N atom nearby moves 2.9 Å, into the empty site, and then has 3 N at 1.36 to 1.39 Å. At a charge of −1 the defect has the localised hole. 62% of its orbital is on one N, with 9% on another N nearby. The first N's bond to Ge, of 1.82 Å, lengthens by 0.06 Å, its bond to Sn, of 1.99 Å, lengthens by 0.07 Å, and its bond to Mg, of 2.00 Å, lengthens by 0.05 Å.", "At a charge of 0 it or the atoms near it can rearrange, but the best such structure that was found misses being stable by 0.77 eV where it comes nearest: its 4 nearest N (at first 2.05 to 2.10 Å away) move by up to 0.3 Å outwards and 0.5 Å inwards, and two N have formed a bond of 1.55 Å.", "By these energies the crystal can't form from N₂ at 1000 K and 1 bar (−1.03 eV for N), so, of the growths that its competing phases allow, the one that needs the least of that gas is taken, whether or not it is the best. These energies put the crystal 19 meV per atom above its competing phases of other formulas, which is within the functional's error, so it is taken as level with them, which narrows the chemical potentials' range or fixes them.", "At a charge of +2 the defect can capture an electron from the conduction-band bottom, which frees 1.62 eV. The atoms then rearrange, by 10.7 amu^½ Å in mass-weighted distance, and give 0.39 eV to phonons, so the emission peaks at 1.23 eV. Of that relaxation, 0.17 eV is the correction for the cell's size, mostly for the ions' polarisation beyond it. The motion and its forces are only those within the cell. An atom moves by 1.5 Å or more, so that distance is too long if a like site lies nearer. By the forces that set off that motion, the phonons' mean energy is 79 meV, and so the Huang–Rhys factor is 4.9. That makes the band 0.41 eV wide at half its height in the cold, and 0.43 eV at 300 K. The two states' parabolas cross 0.97 eV up, which is the classical barrier to capture without light. Any error in HSE06's gap passes into these energies. This capture is at the level (+2/+1), 1.11 eV above the valence-band top and 1.62 eV below the conduction-band bottom. That isn't among the levels above, since the state at a charge of +1 misses being stable by 0.18 eV where it comes nearest. In that state, with one unpaired electron and 82% of the atoms' spin on two N, one N atom nearby moves 1.1 Å, and then has 1 N at 1.37 Å, while one other N atom moves 1.0 Å. One pair of parabolas doesn't describe so long a move, so the phonons' energy, the Huang–Rhys factor and the barrier can't be trusted. In our tests in GaN, this method's emission peaks were 0.15 to 0.9 eV too low.", "At a charge of 0 or above, the vacancy's holes can bond the anions around it in many ways. So further starting structures brought those anions together, or moved one towards the empty site. The most promising new structures, if any, were also relaxed in r²SCAN, and count where it finds them clearly lower. A still lower one isn't ruled out. That near the valence-band top, and at so high a charge, (+4/+3) may not lie in the gap at all, given the error of the correction for the cell's size.", "A separate search, for the crystal's neutral vacancies, which our DFT code relaxed from a learned potential's guesses, found this defect lower, with a formation energy at the valence-band top of 5.64 eV at a charge of 0. So which charges are stable isn't settled, nor is any level or energy that this undercuts. By this method a hole also traps itself in the perfect crystal, by perhaps 0.19 eV, so no more than the rest of its depth binds it to the defect.", "These numbers aren't settled, and are only for information. The charges that came out stable are +4, +3, +2, −1 and −2. With the Fermi level at the valence-band top, the formation energy came out at 6.85 eV at a charge of 0. Counted from the valence-band top, the runs put the level (+2/−1) at 0.94 eV.", "The size correction reaches 2.7 eV, so the energy at a charge of +4 is less sure. The level (+4/+3) lies inside r²SCAN's own valence band, and would leave the gap if it moved with that edge to HSE06's. The level (+3/+2) lies inside r²SCAN's own valence band, and would leave the gap if it moved with that edge to HSE06's. By this method, the last hole at a charge of +4 is bound hardly more deeply, if at all, than one that traps itself in the perfect crystal, which gains perhaps 0.19 eV with its self-interaction avoided. So it may belong or pass to the host, and that charge may not be stable. At a charge of +3 and +4 it has in effect become N on Mg's site beside a vacancy of N. No barrier to that change was calculated, so a plain vacancy may persist, with other levels. Only the nearest neighbours are listed, so longer bonds may be left out. HSE06 often makes so wide a gap too narrow, by a few tenths of an eV or, in the widest, by over 2 eV, so levels may lie further from one edge or both than is given, and one just inside the true gap may be missed. The edges' error also passes into the formation energies of charged states, and of those with a shallow or localised carrier."]}, "run_times": {"this_property": ["Our DFT code, r²SCAN single point (16 atoms, 48 k-points): 11 s on 4 vCPUs (AMD EPYC).", "Our DFT code, HSE06 single point with band energies (16 atoms, 54 k-points, bands at 2 k-points): 1.7 min on 16 vCPUs (AMD EPYC).", "Our DFT code, r²SCAN single point with band energies (16 atoms, 108 k-points, bands at 4 k-points): 14 s on 4 vCPUs (AMD EPYC).", "Our DFT code, r²SCAN DFPT Γ-point phonons, permittivity and Born charges with their ground state (16 atoms, 72 k-points, further k-points of its own for the field's response): 74 s on 16 vCPUs (AMD EPYC).", "pydefect, finite-size charge corrections, 53 runs: 2 to 4 s each on 4 vCPUs (Intel Xeon), summing to 2.2 min.", "Its runs, timed or not, include those on the perfect crystal, and any on an element, but not those behind its hull of competing phases."]}}